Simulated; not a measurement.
{"formula": "Y3In3PaSe8", "space_group": "R-3m", "property": "band gap", "method": {"name": "HSE06, without phonons or spin–orbit coupling", "program": "dft", "known_error": "We have no test on such magnets, and in our tests on four magnetic dioxides of actinides HSE06 missed the measured gap by 0.3 eV on average."}, "notes": ["Whether the gap is direct is judged in the zone of the magnetic cell, which is twice as large as the crystal's primitive cell and folds its bands.", "Spin–orbit coupling, which is left out, splits a partly filled f shell, and may change this gap markedly.", "The remaining notes are on the crystal's structure and ground state.", "Few compounds of Pa have been made, so a missing competing phase is likelier than usual.", "A partly filled 5f shell has several states in r²SCAN, and a calculation can end in one that is up to 0.1 eV per atom above the lowest, with another gap and another ranking of the magnetic orders.", "r²SCAN puts the filled 5f levels of protactinium too high and the empty ones too low, so the real gap may be much wider than r²SCAN's.", "r²SCAN+rVV10 can choose the wrong magnetic order, or give one to a crystal that really has none."], "caution": "The crystal's structure or ground state is in some doubt; see the notes after the results.", "values": {"band_gap_eV": 1.21, "gap_type": "indirect", "least_direct_gap_eV": 1.41, "band_gap_with_spin_orbit_eV": null}, "structure": {"cell": {"a": 8.239, "c": 22.971}, "sites": [["Y", "9d", 0.5, 0, 0.5], ["In", "9e", 0.5, 0, 0], ["Pa", "3b", 0, 0, 0.5], ["Se", "6c", 0, 0, 0.2362], ["Se", "18h", 0.1664, 0.8336, 0.57]], "relaxed_in": "r²SCAN+rVV10", "starting_structure": "a calculated one from the Alexandria database"}, "ground_state": {"method": "r²SCAN+rVV10", "program": "dft", "energy_above_hull_meV_per_atom": 48, "band_gap_eV": 0.73, "band_gap_with_spin_orbit_eV": 0.58, "magnetic_order": "antiferromagnetic", "kind_of_order_is_decided_in_this_method": false}, "notes_on_the_results": {"notes": ["HSE06 with spin–orbit coupling isn't set up here for magnets. The change that the coupling makes in r²SCAN+rVV10 would leave a gap of 1.05 eV, but what it does to this partly filled shell there needn't hold in HSE06.", "The remaining notes are on the crystal's structure and ground state.", "The ground state's moments on protactinium are the spins alone, without the orbital moments that spin–orbit coupling brings. The real moments on protactinium, and their order, may be quite different, or they may vanish.", "The magnetic order is undecided, since the lowest states are too close to rank with confidence. The spins lie 8.2 Å or more apart and hardly couple, so they would be paramagnetic at all but the lowest temperatures.", "The gap depends on the order: in r²SCAN+rVV10 and on the same k-points, another state, with a net moment of 1.0 μB per formula unit, has a gap that is 0.08 eV narrower.", "The ground state's band edges weren't searched for again with spin–orbit coupling, so its gap with that may be too wide."]}, "run_times": {"this_property": ["HSE06 single point with band energies, 2 runs (30 atoms, 9 k-points, bands at 6 k-points, spin-polarised): 20 to 21 min each on 32 vCPUs (Intel Xeon).", "PBEsol+U single point, 2 runs (30 atoms, 3 k-points, spin-polarised): 42 to 87 s each on 4 vCPUs (Intel Xeon).", "PBEsol+U single point (30 atoms, 3 k-points, spin-polarised): 84 s on 16 vCPUs (Intel Xeon).", "PBEsol+U search for the lowest filling of the orbitals (30 atoms, 3 k-points, spin-polarised, light settings): 2.4 min on 4 vCPUs (Intel Xeon).", "Together these used 22 vCPU-hours."]}}